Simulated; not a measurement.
{"reaction": "[TiCl(OH)(H₂O)₄]²⁺ + e⁻ ⇌ [TiCl(OH)(H₂O)₄]⁺", "what": "Reduction of Ti(IV) with 1 × chloride, at a net charge of +2, to Ti(III), with no proton", "ligand": {"name": "chloride", "as_a_neutral_molecule": "HCl", "SMILES_without_its_movable_protons,_and_with_its_donors_numbered": "[Cl-:1]"}, "about": "An equilibrium in water at 25 °C and infinite dilution, of the sort that decides what wet etches, cleans and polishes dissolve and keep in solution. A complex here has one central atom, and is given in its lowest form found, with whatever number of bound waters that has. Ions and ligands are crossed to fill series, so many of these species would really precipitate, polymerise or react further, or form too slowly to be seen, and none of that is considered.", "series": ["Reduction of M(IV) with 1 × chloride, at a net charge of +2, to M(III), with no proton", "Reduction of Ti(IV) with 1 × L, at a net charge of +2, to Ti(III), with no proton", "Reduction of Ti(IV) with n × chloride, at a net charge of +2, to Ti(III), with no proton", "Reduction of Ti(IV) with 1 × chloride, at a net charge of q, to Ti(III), with no proton"], "method": {"solvent": "There are two models of the water, both inside a continuum. The fuller one gives each solute 12 explicit outer waters, beyond any that are bound to its centre. The other has no outer waters. The continuum has no hydrogen bonds, and hydrates small or highly charged ions too weakly, so without outer waters a reaction that neutralises charge is often too favourable by many powers of ten.", "structures": "The learned potential OrbMol-v2, with a cheap continuum and corrections from DFT, searched the number of bound waters, the donors, the protons' places, the shape and the conformation. The lowest forms were then relaxed in B3LYP-D4 by PySCF, in C-PCM water with SMD's radii, with def2-SVP on H to F, def2-TZVP on heavier atoms (less the main groups' f functions), and diffuse functions on N, chalcogens and halogens. They were ranked by their free energy in ωB97M-V, the main method, less 8 kJ/mol for each bound water, which is our estimate of its gain from outer waters. The lowest was given outer waters, as were any close second and any likely form with one or two more bound waters, which may last only among outer ones. The lowest of those was then taken, by that method and the potential's vibrations, or by DFT's own where those were in doubt. It's used in every method. The model with no outer waters uses the form from which that cluster was begun, which needn't be its own lowest. Except under its clusters, a species is described below as it is with no outer waters.", "outer_waters": "The learned potential searched about 250 arrangements of the outer waters on that form, and B3LYP-D4 relaxed the whole of the likeliest cluster in which the solute keeps its protons and ligands. Its vibrations are from one-sided differences of DFT's forces, less the potential's estimate of their anharmonic error. A solute X has the chemical potential of X(H₂O)₁₂, less that of (H₂O)₁₂ at a twelfth of the liquid's concentration. One minimum so stands for the liquid's many arrangements. Bound waters may come off as it relaxes, which leaves more than 12 outer ones, and those further ones are subtracted at water's own chemical potential. The solute's conformation isn't searched again among the waters, so it may keep an inner hydrogen bond that they would really open. A free ligand, or an ion with only water's ligands, usually has the mean of two or three independent searches. Any CCSD(T) value with outer waters is ωB97M-V's, plus what CCSD(T) changes in the reaction without them, in which each proton is for this counted as H₃O⁺ less H₂O. There is none if a species has another form among the waters.", "free_energies": "All methods share the terms for nuclear motion: a rigid rotor with B3LYP-D4's unscaled harmonic vibrations, from differences of its forces, with Grimme's free-rotor entropy for modes under about 100 cm⁻¹. Small imaginary wavenumbers, which waters' nearly free turns often give, count as real. The terms include the spin's multiplicity and the symmetry number, which for a complex and its clusters is that of its donors on the nearest ideal polyhedron, halved if it's chiral and its ligand isn't. A linear complex has the whole molecule's, if that is larger. Other forms, conformers and orbital degeneracy aren't counted. Solutes are at 1 mol/L, and water is the pure liquid.", "stand_ins": "So it searched again, with a closed-shell element standing in for the centre, for the outer waters of [TiCl(OH)(H₂O)₄]²⁺, and for the outer waters of [TiCl(OH)(H₂O)₄]⁺. DFT relaxed both results with the real element, and the second was taken if it was clearly lower or a new form.", "energies": "Final energies are single points by PySCF, in the def2-TZVPD basis with density fitting, in SMD's continuum of water at 25 °C, with SMD18's radii for Br and I and at least 2 Å for each metal. Elements past Kr have def2's scalar-relativistic core potentials, and there is no other relativity, no spin–orbit coupling and no counterpoise correction. The second continuum is C-PCM, with 1.2 times the van der Waals radii (1.32 Å for H, and at least 2.4 Å for metals) and no surface tensions. The values in a vacuum are on the same structures. There most ions with two or more negative charges don't bind their last electrons, which only the basis holds in. Open shells are unrestricted. Several fillings of the centre's open shell were tried where its levels lie close.", "water": "With outer waters, a water molecule's chemical potential is the step from (H₂O)₁₂ to (H₂O)₁₃, by the means of about 16 searches of each. Without them, it's that of one molecule in the continuum, at 55.34 mol/L.", "protons": "With outer waters, the proton's chemical potential is calculated, as the step from (H₂O)₁₂ to H⁺(H₂O)₁₂. Without them it isn't calculated: its hydration free energy is −1112.5 kJ/mol, which Tissandier and colleagues derived from measurements (as given by Kelly, Cramer and Truhlar, J. Phys. Chem. B 111, 408).", "electrons": "The electron is at the standard hydrogen electrode, with H₂ gas at 1 bar calculated in the same method.", "properties": "Charges, spins and Wiberg's bond orders are of ωB97M-V's orbitals in SMD, in intrinsic atomic orbitals that are built on the free atoms' Hartree–Fock orbitals. The frontier levels are that calculation's too, where the lowest empty one is often a diffuse state, and the dipole is about the centre of mass.", "tests": "Of 464 species that were searched again with twice the starts, 13 came out over 14 kJ/mol lower with outer waters, which is 2.5 powers of ten in a constant, and 13 as much higher. The largest fall was 25 kJ/mol. Of 925 searches of outer waters on ions that had several, 1 ended over 25 kJ/mol above their middle one, or the lower of two. Such a stray is left out, but wouldn't be noticed in a complex with a ligand, which nearly always has only one. In 189 reactions with no outer waters, ωB97M-V/def2-QZVPPD was 2.9 kJ/mol from the main method on average (4.2% of their free energies' mean size). In 189 reactions with no outer waters, ωB97M-V by Psi4 was 0.9 kJ/mol from the main method on average (1.3% of their free energies' mean size).", "runs": "The runs below include those on rival forms, whose warnings needn't apply to the forms that are used."}, "results": [{"model": "with 12 outer waters", "equation": "[TiCl(OH)(H₂O)₄]²⁺ + e⁻ ⇌ [TiCl(OH)(H₂O)₄]⁺", "known_error": "Against 76 potentials that were measured, or follow from measured constants, ωB97M-V's values with 12 outer waters were 0.20 V off on average (34% of their mean size), with a mean error of +0.12. The other methods' average misses were: PBE0-D3(BJ) 0.19, r²SCAN-D4 0.31, CCSD(T) 0.08 (on 12). Between like-charged cases that differ only in the ion or the ligand, the 104 changes were off by 35% of their measured mean size, and 96% of the 83 of 0.2 V or more had the right sign. Within one oxidation state, the 46 changes were off by 14% of their measured mean size, and 100% of the 35 of 0.2 V or more had the right sign. The check of ωB97M-V, whose marks were 0.3 V, 50% and 85%, was passed. For the 13 with this case's charges, the mean error was +0.08, with a standard deviation of 0.17. For the 6 with this ligand, the mean error was +0.02, with a standard deviation of 0.19. Too few have this ion to give an error for those.", "scatter": "Independent searches of one solute's outer waters scatter by about 6 kJ/mol, which here is a standard deviation of about 0.08 in the value.", "standard potential against the hydrogen electrode, in V": {"ωB97M-V": 0.39, "PBE0-D3(BJ)": 0.2, "r²SCAN-D4": -0.36}, "agreement": "The 3 methods differ in sign, and span 0.75, or 192% of ωB97M-V's value. They share the structures and the model of the water, whose errors aren't in that spread."}, {"model": "with no outer waters", "equation": "[TiCl(OH)(H₂O)₄]²⁺ + e⁻ ⇌ [TiCl(OH)(H₂O)₄]⁺", "known_error": "Against 76 potentials that were measured, or follow from measured constants, ωB97M-V's values with no outer waters were 0.47 V off on average (83% of their mean size), with a mean error of +0.43. The other methods' average misses were: PBE0-D3(BJ) 0.36, r²SCAN-D4 0.27, LC-ωPBE-D3(BJ) 0.44, CCSD(T) 0.29 (on 12). Between like-charged cases that differ only in the ion or the ligand, the 104 changes were off by 29% of their measured mean size, and 99% of the 83 of 0.2 V or more had the right sign. Within one oxidation state, the 46 changes were off by 18% of their measured mean size, and 100% of the 35 of 0.2 V or more had the right sign. The check of ωB97M-V, whose marks were 0.3 V, 50% and 85%, was missed. For the 13 with this case's charges, the mean error was +0.54, with a standard deviation of 0.17. For the 6 with this ligand, the mean error was +0.51, with a standard deviation of 0.38. Too few have this ion to give an error for those.", "standard potential against the hydrogen electrode, in V": {"ωB97M-V": 1.06, "PBE0-D3(BJ)": 0.74, "r²SCAN-D4": 0.29, "LC-ωPBE-D3(BJ)": 0.99}, "agreement": "The 4 methods agree in sign, and span 0.77, or 73% of ωB97M-V's value. They share the structures and the model of the water, whose errors aren't in that spread.", "in_another_continuum": {"ωB97M-V in C-PCM": 1.36}}], "free_energy's_parts_kJ_per_mol, with H₂ as the reductant": {"ωB97M-V energy in a vacuum": 467.5, "ωB97M-V SMD solvation": 572.7, "the protons' cited hydration": -1112.5, "B3LYP-D4 nuclear motion, with spin and symmetry": -30.1, "total with no outer waters": -102.4, "ωB97M-V change to the model with outer waters": 65.2, "total with 12 outer waters": -37.2}, "species": [{"species": "[TiCl(OH)(H₂O)₄]²⁺", "spin": "singlet", "coordination_number": 6, "shape": "octahedral", "opposite_each_other": ["Cl and H₂O", "H₂O and H₂O", "H₂O and OH"], "bonds_to_the_centre": [{"donor": "Cl", "B3LYP-D4_lengths_Å": [2.256], "ωB97M-V_bond_orders": [0.96]}, {"donor": "OH", "B3LYP-D4_lengths_Å": [1.723], "ωB97M-V_bond_orders": [1.4]}, {"donor": "H₂O", "B3LYP-D4_lengths_Å": [2.031, 2.032, 2.11, 2.127], "ωB97M-V_bond_orders": [0.47, 0.47, 0.34, 0.34]}], "ωB97M-V_charges_e": {"Ti": 1.43, "Cl": -0.36, "H₂O, on average": 0.25, "OH": -0.09}, "most_positive_proton": {"on": "O", "ωB97M-V_charge_e": 0.465, "B3LYP-D4_bond_length_Å": 0.974}, "ωB97M-V_levels_eV": {"highest filled": -11.451, "lowest empty": -1.415}, "ωB97M-V_dipole_D": 15.44, "ωB97M-V_SMD_solvation_energy_kJ_per_mol": -987.7, "B3LYP-D4_zero_point_energy_kJ_per_mol": 297.1, "symmetry_number": 1, "searched": {"relaxations by the learned potential": 264, "constitutions ranked by DFT": 7, "forms that DFT began to relax": 6}, "B3LYP-D4_harmonic_wavenumbers_cm⁻¹": "64i 61 115 136 156 158 177 193 196 206 216 231 243 253 265 274 294 336 372 375 392 423 462 469 623 660 673 713 826 1563 1572 1584 1587 3702 3707 3719 3730 3763 3785 3789 3794 3813", "B3LYP-D4_atoms_Å": "Ti 0.000 0.000 0.000; Cl 0.582 -0.239 2.166; O 0.682 -1.982 -0.242; O 1.847 0.552 -0.639; O -0.365 -0.274 -2.078; O -0.607 1.613 -0.013; O -1.852 -0.815 0.191; H 0.959 -2.591 0.462; H 0.606 -2.490 -1.068; H 2.502 -0.092 -0.964; H 2.010 1.409 -1.073; H 0.396 -0.381 -2.676; H -1.035 -0.923 -2.355; H -1.014 2.433 -0.339; H -2.024 -1.764 0.049; H -2.661 -0.317 -0.021", "its_clusters_with_outer_waters": [{"hydrogen_bonds_given_to_the_outer_waters": 9, "hydrogen_bonds_taken_from_them": 1, "ωB97M-V_charge_on_them_e": 0.86, "B3LYP-D4_bonds_to_the_centre_Å": {"Cl": [2.3], "OH": [1.773], "H₂O": [2.011, 2.036, 2.049, 2.076]}, "ωB97M-V_chemical_potential_less_that_with_no_outer_waters_kJ_per_mol": -82.8}], "the_first_cluster's_B3LYP-D4_atoms_Å": "Ti 0.000 0.000 0.000; Cl -0.409 0.519 2.203; O 0.884 -1.758 0.661; O 1.880 0.713 -0.048; O 0.459 -0.694 -1.873; O -0.709 1.449 -0.736; O -1.643 -1.184 -0.209; H 1.388 -1.860 1.520; H 1.180 -2.481 0.043; H 2.647 0.071 -0.014; H 2.082 1.388 -0.782; H 1.340 -1.058 -2.166; H -0.272 -0.990 -2.490; H -0.562 1.793 -1.674; H -1.470 -2.098 -0.571; H -2.409 -0.824 -0.757; O 2.379 -2.146 2.806; H 1.962 -2.694 3.489; H 2.971 -2.753 2.306; O -3.533 -0.275 -1.791; H -4.407 -0.684 -1.698; H -3.632 0.670 -1.504; O -1.543 -1.354 -3.467; H -1.323 -0.746 -4.208; H -2.306 -0.938 -3.008; O 3.966 -0.942 -0.171; H 4.841 -0.555 -0.014; H 3.973 -1.834 0.256; O 2.810 -1.713 -2.516; H 3.242 -1.524 -3.362; H 3.404 -1.376 -1.803; O -0.710 0.621 -5.227; H 0.076 0.404 -5.754; H -1.351 0.973 -5.866; O 3.723 -3.496 0.831; H 4.449 -4.138 0.789; H 3.021 -3.838 0.241; O 1.566 -3.725 -1.030; H 2.004 -3.203 -1.735; H 0.628 -3.814 -1.312; O -1.164 -3.465 -1.571; H -1.306 -3.012 -2.427; H -1.805 -4.192 -1.548; O 2.324 2.414 -1.959; H 3.023 2.103 -2.555; H 1.498 2.410 -2.497; O -0.174 2.341 -3.141; H -0.365 1.740 -3.904; H -0.560 3.200 -3.372; O -3.422 2.209 -0.738; H -3.502 2.979 -1.321; H -2.458 2.089 -0.607"}, {"species": "[TiCl(OH)(H₂O)₄]⁺", "spin": "doublet", "spins_tried": ["doublet"], "ωB97M-V_⟨S²⟩": 0.752, "coordination_number": 6, "shape": "octahedral", "opposite_each_other": ["Cl and H₂O", "H₂O and H₂O", "H₂O and OH"], "bonds_to_the_centre": [{"donor": "Cl", "B3LYP-D4_lengths_Å": [2.406], "ωB97M-V_bond_orders": [0.6]}, {"donor": "OH", "B3LYP-D4_lengths_Å": [1.833], "ωB97M-V_bond_orders": [1.0]}, {"donor": "H₂O", "B3LYP-D4_lengths_Å": [2.133, 2.138, 2.152, 2.243], "ωB97M-V_bond_orders": [0.34, 0.33, 0.3, 0.25]}], "ωB97M-V_charges_e": {"Ti": 1.31, "Cl": -0.62, "OH": -0.39, "H₂O, on average": 0.17}, "ωB97M-V_spin_on_the_centre": 0.99, "most_positive_proton": {"on": "O", "ωB97M-V_charge_e": 0.439, "B3LYP-D4_bond_length_Å": 0.972}, "ωB97M-V_levels_eV": {"highest filled": -8.538, "lowest empty": 0.395}, "ωB97M-V_dipole_D": 16.57, "ωB97M-V_SMD_solvation_energy_kJ_per_mol": -415.0, "B3LYP-D4_zero_point_energy_kJ_per_mol": 290.2, "symmetry_number": 1, "searched": {"relaxations by the learned potential": 132, "constitutions ranked by DFT": 4, "forms that DFT began to relax": 6}, "other_forms": [{"form": "[TiCl(OH)(H₂O)₃]⁺", "spin": "doublet", "shape": "trigonal bipyramidal", "donors": {"Cl": 1, "OH": 1, "H₂O": 3}, "free_energy_above_it_with_no_outer_waters_kJ_per_mol": {"ωB97M-V": 21.3, "PBE0-D3(BJ)": 16.3, "r²SCAN-D4": 19.3, "LC-ωPBE-D3(BJ)": 17.3}}], "B3LYP-D4_harmonic_wavenumbers_cm⁻¹": "54 82 104 114 124 126 134 141 156 163 173 181 188 205 230 274 282 294 309 342 363 368 381 387 555 562 598 606 662 1574 1577 1578 1585 3740 3740 3742 3746 3814 3814 3815 3816 3823", "B3LYP-D4_atoms_Å": "Ti 0.000 0.000 0.000; Cl -0.626 2.068 1.059; O -1.200 -0.105 -1.382; O -1.199 -1.073 1.400; O 0.967 -1.856 -0.499; O 1.605 -0.073 1.565; O 1.505 0.986 -1.154; H -1.074 -0.387 -2.300; H -0.939 -1.965 1.685; H -1.571 -0.630 2.181; H 0.759 -2.657 0.011; H 1.926 -1.875 -0.653; H 1.840 -0.945 1.924; H 1.500 0.513 2.333; H 1.676 1.935 -1.032; H 2.372 0.564 -1.273", "its_clusters_with_outer_waters": [{"hydrogen_bonds_given_to_the_outer_waters": 8, "hydrogen_bonds_taken_from_them": 3, "ωB97M-V_charge_on_them_e": 0.48, "B3LYP-D4_bonds_to_the_centre_Å": {"Cl": [2.492], "OH": [1.856], "H₂O": [2.12, 2.127, 2.138, 2.196]}, "ωB97M-V_chemical_potential_less_that_with_no_outer_waters_kJ_per_mol": -24.7}], "the_first_cluster's_B3LYP-D4_atoms_Å": "Ti 0.000 0.000 0.000; Cl 0.448 2.092 1.278; O -0.936 0.888 -1.334; O -1.632 -0.436 1.280; O -0.355 -1.875 -0.964; O 1.102 -1.238 1.442; O 1.900 0.034 -0.955; H -1.272 0.484 -2.147; H -1.926 -1.384 1.265; H -1.607 -0.124 2.215; H -0.979 -2.463 -0.475; H 0.476 -2.375 -1.166; H 2.020 -1.551 1.229; H 1.104 -1.036 2.416; H 2.690 0.347 -0.420; H 2.137 -0.865 -1.290; O 2.874 -4.261 3.035; H 3.189 -5.175 2.966; H 1.945 -4.284 2.708; O 3.368 -3.949 -3.552; H 3.531 -4.895 -3.410; H 4.240 -3.584 -3.773; O 3.423 -2.515 0.972; H 4.327 -2.135 0.934; H 3.404 -3.176 1.703; O -2.085 -3.035 0.803; H -1.439 -3.578 1.299; H -2.912 -3.567 0.704; O 2.166 -2.650 -1.438; H 2.690 -2.784 -0.614; H 2.620 -3.136 -2.165; O -4.429 -4.420 0.472; H -4.390 -5.061 -0.257; H -4.690 -4.946 1.244; O 2.970 1.269 3.044; H 2.554 0.512 3.504; H 2.207 1.687 2.593; O 3.999 0.842 0.477; H 3.713 0.921 1.417; H 4.691 0.147 0.483; O -1.146 0.753 3.695; H -0.741 1.496 3.203; H -1.794 1.152 4.297; O 1.162 -0.686 4.066; H 1.121 -1.452 4.657; H 0.304 -0.212 4.162; O 5.874 -1.254 0.634; H 6.519 -1.170 1.355; H 6.393 -1.511 -0.144; O 0.373 -3.958 1.797; H 0.566 -3.010 1.617; H 0.602 -4.410 0.969"}], "run_times": ["a search by a learned potential (OrbMol-v2, with a cheap continuum), with single points by B3LYP-D4 in C-PCM water in PySCF, 2 runs (3 to 19 atoms): 18 to 237 s each on 8 vCPUs (AMD EPYC).", "relaxation of the likeliest forms by B3LYP-D4 in C-PCM water, in PySCF, 2 runs (19 atoms): 390 to 929 s each on 8 vCPUs (AMD EPYC).", "a search by a learned potential (OrbMol-v2, with a cheap continuum), with single points and forces by B3LYP-D4 in C-PCM water in PySCF, 2 runs (19 atoms): 206 to 237 s each on 8 vCPUs (AMD EPYC, Intel Xeon).", "relaxation of the likeliest forms by B3LYP-D4 in C-PCM water, in PySCF (3 atoms): 17 s on 4 vCPUs (AMD EPYC).", "vibrations by B3LYP-D4 in C-PCM water, in PySCF, 2 runs (2 to 3 atoms): 5 to 7 s each on 4 vCPUs (AMD EPYC).", "def2-TZVPD single points in PySCF, in four functionals in SMD water, and in ωB97M-V also in C-PCM and a vacuum, 8 runs (2 to 19 atoms): 5 to 547 s each on 4 vCPUs (AMD EPYC).", "vibrations by B3LYP-D4 in C-PCM water, in PySCF, 3 runs (13 to 16 atoms): 177 to 348 s each on 16 vCPUs (AMD EPYC, Intel Xeon).", "a search for forms with more bound waters by a learned potential (OrbMol-v2, with a cheap continuum), with single points by B3LYP-D4 in C-PCM water in PySCF (19 atoms): 61 s on 8 vCPUs (AMD EPYC).", "a search of outer waters by a learned potential (OrbMol-v2, with a cheap continuum), 2 runs (52 atoms): 537 to 1,065 s each on 32 vCPUs (AMD EPYC, Intel Xeon).", "relaxation with outer waters by B3LYP-D4 in C-PCM water, in PySCF, 4 runs (52 atoms): 1,065 to 1,425 s each on 16 vCPUs (AMD EPYC, Intel Xeon).", "a search of outer waters by a learned potential (OrbMol-v2, with a cheap continuum), with a closed-shell stand-in for the centre, 2 runs (52 atoms): 1,049 to 1,845 s each on 32 vCPUs (AMD EPYC).", "vibrations with outer waters by B3LYP-D4 in C-PCM water, in PySCF, 5 runs (52 atoms): 1,606 to 1,839 s each on 32 vCPUs (AMD EPYC, Intel Xeon).", "def2-TZVPD single points in PySCF, in three functionals in SMD water, 2 runs (52 atoms): 1,083 to 1,501 s each on 16 vCPUs (AMD EPYC, Intel Xeon).", "relaxation by B3LYP-D4 in C-PCM water, in PySCF (2 atoms): 17 s on 4 vCPUs (AMD EPYC)."]}